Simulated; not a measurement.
{"property": "binding of a point defect to a dislocation", "host": "GaAs", "host_structure": "zinc-blende", "dislocation": "30° Shockley partial", "burgers_vector": "1/6⟨112⟩, 2.31 Å long", "line": "⟨110⟩", "glide_plane": "{111}", "core": "Ga core", "form": "glide set, with its core atoms paired along the line", "defect": "Mg in place of Ga", "series": ["Substitutes for Ga, and its vacancy, at the 30° Shockley partial (Ga core) in GaAs, by defect", "Mg in place of Ga at the dislocations of GaAs, by dislocation"], "definition": "The defect's energy in the perfect crystal less that at its best place found at the core, each over the same cell without it, so that a positive value means attraction. The defect is defined by the atoms added and removed, and may take any shape. The main value has the Fermi level at the middle of each method's own gap, and on each side the charge that HSE06 makes stable there, among those found. The cores' own bands keep their filling.", "cell": "A periodic cell of 576 atoms, 16.0 Å long along the line, has two straight dislocations of opposite sign, joined by a ribbon of intrinsic stacking fault. Each lies 19 Å from the nearest other, and the cell was strained to cancel its mean stress, except along the line. The two cores are chemically unlike, and can carry opposite charges, which shifts each one's electrostatic potential. One dislocation takes the defect.", "method": "Plane-wave PAW DFT in our DFT code, at 0 K, with no vibrations or spin–orbit coupling. Every run has a cutoff of 330 eV (the middle of its fade, and below the program's default for many elements), with our DFT code's larger frozen core for As, and Gaussian smearing of 0.01 eV. r²SCAN relaxed the structures, at its own lattice. The values in HSE06 and a dielectric-dependent r²SCAN hybrid (8.6% exact exchange, which is 1/ε∞ in r²SCAN) are single points on those. Each supercell's energy follows our DFT code's search for lower electronic states, magnetic ones included. The reference is a perfect supercell of 576 atoms with the same length along the line. Forces are under 0.02 eV/Å, at the k-point (¼, ¼, ¼). Charged cells have Kumagai and Oba's correction, with r²SCAN's static permittivity (a mean of 13.7), and the two cells are aligned by the potential at the atoms farthest from the cores. A charge counts only where our own test finds its carriers bound to the defect, and not spread through the cell or along a core. A carrier that only a hybrid's own relaxation would trap is missed.", "search": "At the core the learned potential PET-MAD made 62 relaxations, from unlike sites and from random leaps. At each charge of the main search another learned potential relaxed 42 starts. DFT relaxed 22 structures: the lowest of those and some sites picked for their strain or bonding, and at other charges its own lowest and some with a bond opened. The perfect crystal was searched likewise, with 3 in DFT.", "known_errors": "This kind of calculation missed its small check against measurements. In Si, r²SCAN binds neutral O 44% and neutral B 90% more strongly than measured, and neutral Au 53% more weakly, though measurements average over sites. A weaker check of sites, mostly against images of nitride alloys, passed with 9 of 10: in eight cases in GaN, AlN and diamond (four from one experiment) r²SCAN puts the solute on the observed side of the core, as its size alone would, and in GaN it picks the dislocation that gathers more Al, but not the one that gathers more Mg. Binding energies in other hosts, and the charge levels, are unchecked. In 15 repeats, a cell with 1.8 times the atoms changed r²SCAN's binding by 0.025 eV (3%) on average, and by up to 0.08 eV (20%) for a charged dopant in GaAs. In 5, a longer line changed it by 0.016 eV (1%) on average. In 29 random cases, two searches from different seeds, one twice as wide and neither with exchanges of atoms, gave main values within 0.05 eV in 25. For a vacancy and an interstitial in SiC they differed by 0.6 and 0.7 eV (19 and 66%). In 6 cases the energy at some charge differed by over 0.1 eV, so the other charges and the levels are less sure. On 67 bindings in 14 semiconductors, r²SCAN in VASP differed by 0.024 eV (2%) on average, and at most by 0.18 eV (43%), for Cu in InP. That leaves out five in which VASP ended in another spin state, and those in which it gave no value. In 58 tests of r²SCAN, PBEsol and RPBE on small cells, these settings gave forces within 0.5% of those at 600 eV with the default cores.", "doubts": ["A charged defect's binding here includes the electrostatic potential of a charged line, which depends on the distance to the other core, and in a real crystal on its screening."], "charge": {"at_the_core": -1, "in_the_perfect_crystal": -1}, "binding_energy_eV": {"r²SCAN": 0.23, "HSE06": 0.22, "dielectric-dependent r²SCAN hybrid": 0.23}, "agreement": "All find attraction. They span 0.01 eV, or 4% of their mean size.", "by_charge": {"+3": {"r²SCAN at the core": "3 As at 2.48 Å, 0.0 μB, but not stable while the clean core is neutral, so the core itself may hold these carriers", "r²SCAN in the perfect crystal": "not calculated"}, "+2": {"r²SCAN at the core": "3 As at 2.48–2.49 Å, 1.0 μB, but not stable while the clean core is neutral, so the core itself may hold these carriers", "r²SCAN in the perfect crystal": "not calculated"}, "+1": {"r²SCAN at the core": "3 As at 2.49–2.50 Å, 0.0 μB", "r²SCAN in the perfect crystal": "leaves holes in a band"}, "0": {"r²SCAN at the core": "4 As at 2.55–2.59 Å, 1.0 μB", "r²SCAN in the perfect crystal": "leaves holes in a band"}, "−1": {"r²SCAN at the core": "4 As at 2.56–2.60 Å, 0.0 μB", "r²SCAN in the perfect crystal": "4 As at 2.54 Å, 0.0 μB", "binding_eV": {"r²SCAN": 0.23, "HSE06": 0.22}}}, "charge_levels": {"about": "Transitions between the charges that count, in eV above the perfect crystal's valence edge, so with no shallow, hydrogen-like ones. HSE06 has only the charges that r²SCAN makes stable in or near its gap, at the core or in the crystal. The core's are given only within the window in which the clean core stays neutral, as judged by the clean array's bands and by opening a bond to trap two carriers.", "r²SCAN": {"crystal's_gap": 0.96, "in_the_perfect_crystal": "none found", "window": [0.18, 0.88], "at_the_core": {"+1/−1": 0.41}, "binding_eV_with_the_Fermi_level_at_the_window's_ends": [0.69, 0.23]}, "HSE06": {"crystal's_gap": 1.36, "in_the_perfect_crystal": "none found", "window": [0.42, 1.27], "at_the_core": {"+1/−1": 0.67}, "binding_eV_with_the_Fermi_level_at_the_window's_ends": [0.72, 0.22]}}, "by_place": {"about": "r²SCAN's binding at each unlike place that it relaxed, with the charge −1 there and in the perfect crystal. It leaves out 4 where the defect didn't hold that charge or the other dislocation changed, which may be lower.", "columns": ["x from the core's middle (Å)", "y", "the clean site's volume (% over the crystal's)", "nearest atoms", "binding (eV)"], "rows": [[1.8, -2.7, 5.0, "4 As at 2.56–2.60 Å", 0.23], [1.8, -2.8, 4.0, "4 As at 2.56–2.60 Å", 0.21], [11.1, -9.4, 0.0, "4 As at 2.53–2.54 Å", 0.02, "between the dislocations"], [-1.0, 3.9, -4.7, "4 As at 2.51–2.54 Å", -0.42]]}, "structures_in_r²SCAN": {"about": "Of the main states. Atoms are given in Å from the guest, with z along the line, and at the core y normal to {111}. The crystal's nearest neighbours are 2.45 Å apart. A Löwdin charge depends on its basis, and suits only a comparison of the two places.", "clean_core": {"period_ang": 8.02, "in_8.02_ang_of_line": {"rings_of_3_4_5_or_7_atoms": {"5": 3}, "atoms_without_their_four_usual_neighbours": {"Ga bonded to 3 As and 1 Ga": 2}}, "shortest_and_longest_bonds_ang": {"Ga–As": [2.41, 2.56], "Ga–Ga": [2.48, 2.48]}, "least_and_greatest_bond_angle_deg": [88, 129]}, "at_the_core": {"ang_from_the_core's_middle": 3.3, "side": "away from the extra half-plane (stretched)", "clean_site's_Voronoi_volume_percent_over_the_crystal's": 5.0, "clean_site's_neighbours": {"As": 4}, "electron's_potential_energy_at_the_clean_site_over_the_far_atoms'_eV": 0.03, "nearest_atoms": "4 As at 2.56–2.60 Å", "ang_off_its_site": 0.07, "host_atoms_that_moved_over_0.3_bonds": 0, "Lowdin_charge_e": 1.43, "moment_added_to_the_cell_muB": 0.0, "charge_correction_eV": 0.05, "atoms": ["Mg 0.00 0.00 0.00", "As 0.27 2.50 0.51", "As 1.26 -0.94 -2.04", "As 1.31 -0.89 2.02", "As -2.41 -0.82 -0.54", "Ga -3.58 -0.04 1.42", "Ga 1.46 3.26 -1.48", "Ga 0.16 -0.06 3.99", "Ga 0.13 -0.08 -4.01", "Ga 1.22 -3.32 1.92", "Ga -2.35 -3.26 -0.39", "Ga 3.57 -0.10 -1.93", "Ga 1.22 -3.35 -2.13", "Ga -1.73 3.49 1.52", "Ga 3.62 -0.11 2.12", "As -2.25 -0.77 3.51", "As 0.45 2.35 -3.56", "Ga 1.59 3.22 2.42"]}, "in_the_perfect_crystal": {"nearest_atoms": "4 As at 2.54 Å", "ang_off_its_site": 0.0, "host_atoms_that_moved_over_0.3_bonds": 0, "Lowdin_charge_e": 1.43, "moment_added_to_the_cell_muB": 0.0, "charge_correction_eV": 0.05, "atoms": ["Mg 0.00 0.00 0.00", "As 1.20 -0.85 2.07", "As 1.20 -0.85 -2.07", "As -2.39 -0.85 0.00", "As 0.00 2.54 0.00", "Ga 0.03 -0.02 -4.01", "Ga 0.03 -0.02 4.01", "Ga -3.49 -0.02 -1.99", "Ga -1.14 3.30 -1.99", "Ga -3.49 -0.02 1.99", "Ga -1.14 3.30 1.99", "Ga -2.35 -3.27 0.00", "Ga 2.30 3.30 0.00", "Ga 3.47 -0.02 -2.03", "Ga 3.47 -0.02 2.03", "Ga 1.18 -3.27 -2.03", "Ga 1.18 -3.27 2.03"]}}, "run_times": ["r²SCAN relaxation of the host alone in the dipole's cell, with a search for lower electronic states, in our DFT code (576 atoms): 48 s on one H200.", "a search of a defect's sites and shapes, with the learned potential PET-MAD, 2 runs (576 atoms): 243 to 307 s each on 16 vCPUs (AMD EPYC).", "r²SCAN relaxation of the defect in the dipole's cell, with a search for lower electronic states, in our DFT code, 12 runs (576 atoms): 46 to 274 s each on one H100.", "r²SCAN relaxation of the defect in the dipole's cell, with a search for lower electronic states, in our DFT code, 10 runs (576 atoms): 43 to 309 s each on one H200.", "relaxations with a learned potential, and not DFT, 8 runs (576 atoms): 4 to 13 s each on one shared H100.", "r²SCAN relaxation of the host after the guest has left, in the dipole's cell, with a search for lower electronic states, in our DFT code (576 atoms): 63 s on one H200.", "r²SCAN relaxation of the host after the guest has left, in the dipole's cell, with a search for lower electronic states, in our DFT code, 3 runs (576 atoms): 52 to 312 s each on one H100.", "HSE06 single point of the defect in the dipole's cell, with a search for lower electronic states, in our DFT code, 2 runs (576 atoms): 113 to 115 s each on one H100.", "HSE06 single point of the host alone in the dipole's cell, with a search for lower electronic states, in our DFT code (576 atoms): 93 s on one H100.", "HSE06 single point of the defect in the dipole's cell, with a search for lower electronic states, in our DFT code (576 atoms): 110 s on one H200.", "r²SCAN relaxation of carriers that the clean core traps, in the dipole's cell, with a search for lower electronic states, in our DFT code, 2 runs (576 atoms): 45 to 261 s each on one H200.", "HSE06 single point of carriers that the clean core traps, in the dipole's cell, with a search for lower electronic states, in our DFT code (576 atoms): 93 s on one H200.", "dielectric-dependent r²SCAN hybrid single point of the defect in the dipole's cell, with a search for lower electronic states, in our DFT code (576 atoms): 124 s on one H100.", "dielectric-dependent r²SCAN hybrid single point of the host alone in the dipole's cell, with a search for lower electronic states, in our DFT code (576 atoms): 113 s on one H200.", "r²SCAN relaxation of the host alone in the perfect supercell, with a search for lower electronic states, in our DFT code (576 atoms): 41 s on one H100.", "r²SCAN relaxation of the defect in the perfect supercell, with a search for lower electronic states, in our DFT code, 2 runs (576 atoms): 45 to 92 s each on one H200.", "r²SCAN relaxation of the defect in the perfect supercell, with a search for lower electronic states, in our DFT code (576 atoms): 62 s on one H100.", "HSE06 single point of the defect in the perfect supercell, with a search for lower electronic states, in our DFT code (576 atoms): 100 s on one H200.", "HSE06 single point of the host alone in the perfect supercell, with a search for lower electronic states, in our DFT code (576 atoms): 87 s on one H200.", "dielectric-dependent r²SCAN hybrid single point of the defect in the perfect supercell, with a search for lower electronic states, in our DFT code (576 atoms): 122 s on one H200.", "dielectric-dependent r²SCAN hybrid single point of the host alone in the perfect supercell, with a search for lower electronic states, in our DFT code (576 atoms): 114 s on one H200."]}